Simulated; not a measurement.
{"formula": "La5Ge3F", "space_group": "I4/mcm", "property": "relaxed structure and formation energy", "method": {"name": "r²SCAN", "program": "dft", "known_error": "On alloys and other crystals with few anions or none in our tests, it missed measured formation enthalpies by 0.05 eV per atom and volumes by 1.5% on average. Its competing phases and elements may have used any of our builds. Put on one zero, their energies agreed within 0.13 meV per atom in nine of ten, but about one magnetic run in fifty ended in another state."}, "notes": ["A learned potential took the relaxation's first steps, and DFT finished it. No distortion of lower symmetry was looked for, except any that an order of spins or orbitals brings, so the crystal may be unstable against one.", "The hull is built from a list of measured and predicted phases of these elements, in the same method. Most of those were relaxed by a learned potential and then loosely by DFT, which in a few left the potential's cell as it was.", "The states at the Fermi level are averaged over about 0.1 eV.", "A label such as La1 counts that element's sites, in the structure's order.", "The formation energy is relative to double hcp La, diamond Ge and F₂ molecules.", "Our list of phases has no other structure of this formula, so none was compared.", "r²SCAN can give a metal moments that are too large, or that the real one lacks, and can choose the wrong order."], "values": {"formation_energy_eV_per_atom": -1.365, "energy_above_hull_meV_per_atom": 64, "cohesive_energy_eV_per_atom": 4.94, "band_gap_eV": 0.0, "states_at_fermi_level_per_eV_per_atom": 0.72, "unenhanced_sommerfeld_coefficient_mJ_per_K2_per_mol_of_atoms": 1.69, "density_g_per_cm3": 6.42, "volume_Å3_per_atom": 26.77, "magnetic_order": "ferromagnetic", "kind_of_order_is_decided_in_this_method": true, "net_moment_μB_per_formula_unit": 1.82, "dimensions_of_bonding": 3, "is_polar": false, "nearest_neighbours_Å": {"La–F": 2.5, "Ge–Ge": 2.93, "La–Ge": 3.12}, "neighbours": {"La1": "6 Ge (4 at 3.23 and 2 at 3.60 Å) and 8 La at 3.67 Å", "La2": "1 F at 2.50 Å, 5 Ge (1 at 3.12, 2 at 3.21 and 2 at 3.40 Å) and 4 La (1 at 3.58, 2 at 3.67 and 1 at 3.96 Å)", "Ge1": "10 La (8 at 3.40 and 2 at 3.60 Å)", "Ge2": "1 Ge at 2.93 Å and 8 La (2 at 3.12, 4 at 3.21 and 2 at 3.23 Å)", "F": "4 La at 2.50 Å [FLa₄ tetrahedron, angles 104 to 112°]"}, "lowest_mixture_of_other_formulas": [{"formula": "La4Ge3", "space_group": "I-43d", "share_of_atoms": 0.605, "formation_energy_eV_per_atom": -0.974, "structure_is_by_analogy": true}, {"formula": "La7Ge3", "space_group": "P6_3mc", "share_of_atoms": 0.247, "formation_energy_eV_per_atom": -0.696, "structure_is_from": "Alexandria"}, {"formula": "LaF3", "space_group": "P-3c1", "share_of_atoms": 0.148, "formation_energy_eV_per_atom": -4.508, "structure_is_from": "the Materials Project"}], "energy_above_that_mixture_meV_per_atom": 64}, "structure": {"cell": {"a": 8.182, "c": 14.395}, "sites": [["La", "4c", 0, 0, 0], ["La", "16l", 0.1709, 0.6709, 0.1432], ["Ge", "4a", 0, 0, 0.25], ["Ge", "8h", 0.3735, 0.8735, 0], ["F", "4b", 0, 0.5, 0.25]], "relaxed_in": "r²SCAN", "before_relaxation": {"source": "a calculated one from the Alexandria database", "space_group": "I4/mcm", "cell": {"a": 8.217, "c": 14.241}, "sites": [["La", "4c", 0, 0, 0], ["La", "16l", 0.1711, 0.6711, 0.1442], ["Ge", "4a", 0, 0, 0.25], ["Ge", "8h", 0.3738, 0.8738, 0], ["F", "4b", 0, 0.5, 0.25]]}}, "run_times": {"relaxation_and_ground_state": ["The learned potential PET-MAD, first guess at the structure, which DFT may not use (18 atoms): 13 s on 4 vCPUs (AMD EPYC).", "r²SCAN single point, 2 runs (18 atoms): 21 s (5×5×5 k-mesh, light settings) and 24 s (3×3×3 k-mesh, spin-polarised) on 4 vCPUs.", "r²SCAN single point, 12 runs (spin-polarised): from 27 s (18 atoms, 5×5×5 k-mesh, light settings) to 2.8 min (72 atoms, 50 k-points) on 16 vCPUs, summing to 14 min.", "r²SCAN relaxation, 2 runs (spin-polarised): 55 s (18 atoms, 75 k-points, 7 steps) and 1.9 min (36 atoms, 100 k-points, 5 steps) on 16 vCPUs (Intel Xeon).", "r²SCAN single point with band energies (18 atoms, 200 k-points, bands at 61 k-points, spin-polarised): 90 s on 16 vCPUs (Intel Xeon).", "Together these used 4.9 vCPU-hours."]}}